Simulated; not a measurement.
{"formula": "Rb3SbH2", "space_group": "P-1", "property": "refractive index and optical absorption", "method": {"name": "r²SCAN+rVV10 by independent particles, moved to HSE06's gap, without excitons, local fields, phonons or spin–orbit coupling", "program": "dft", "known_error": "In our tests on 54 crystals with direct gaps over 1.2 eV, it missed the refractive index measured below the gap by 3% on average, while Abbe numbers were about a quarter too high, and absorption near the edge was often only half the measured."}, "notes": ["If p, d or f levels of Sb form a band edge, spin–orbit coupling mixes them, which can brighten a weak or forbidden transition, though not one that parity forbids, and can shrink the spread between polarisations.", "The onsets share the error of HSE06's gap. In our tests on 150 semiconductors to which it gave 1 to 4 eV, HSE06 missed the measured gap by 0.3 eV on average, and was up to about 1 eV too narrow in ionic ones.", "Coordinates of k are in the reciprocal axes of the conventional cell.", "The remaining notes are on the crystal's structure and ground state.", "The gap in r²SCAN+rVV10 is typically 20 to 30% too narrow, by our tests."], "values": {"refractive_index_at_long_wavelengths": 2.05, "electronic_permittivity": 4.19, "refractive_index_at_589_nm": 2.33, "refractive_index_at_589_nm_by_polarisation": {"along a": 2.2, "along c": 2.34, "perpendicular to the ac plane": 2.44}, "birefringence_at_long_wavelengths": 0.055, "birefringence_at_589_nm": 0.241, "abbe_number": null, "onset_of_direct_absorption_at_1_per_μm_eV": 2.25, "onset_above_band_gap_eV": 0.15, "onset_of_direct_absorption_at_10_per_μm_eV": 2.82, "direct_absorption_at_589_nm_per_μm": 0, "efficiency_of_an_ideal_solar_cell_0.5_μm_thick_by_direct_absorption_percent": 16.0}, "structure": {"cell": {"a": 4.889, "b": 5.752, "c": 13.694, "alpha": 93.73, "beta": 90.34, "gamma": 89.98}, "sites": [["Rb", "2i", 0.2465, 0.2638, 0.0926], ["Rb", "2i", 0.2488, 0.7891, 0.39], ["Rb", "2i", 0.2521, 0.6899, 0.6476], ["Sb", "2i", 0.2478, 0.2193, 0.8176], ["H", "2i", 0.2498, 0.277, 0.4678], ["H", "2i", 0.3955, 0.776, 0.1823]], "relaxed_in": "r²SCAN+rVV10", "starting_structure": "a calculated one from the Alexandria database"}, "ground_state": {"method": "r²SCAN+rVV10", "program": "dft", "energy_above_hull_meV_per_atom": 26, "magnetic_order": "none"}, "notes_on_the_results": {"notes": ["Every transition is moved up by 0.33 eV, which makes the least direct gap 2.18 eV, as in HSE06. The band gap in HSE06 is 2.10 eV, and without phonons nothing is absorbed between the two.", "The transition across r²SCAN+rVV10's least direct gap, at a point near k = (0.06, 0, 0.49), is forbidden or nearly so: its Kane energy 2|p|²/m is under 0.01 eV. The first transition at that point whose mean Kane energy is 1 eV or more lies 0.05 eV higher.", "Some polarisation reaches 1 per μm at 2.22 eV, and at 2.90 eV all of them do, a spread of 0.67 eV. The first polarisation lies nearly perpendicular to the ac plane and the last along a, 89° apart.", "Up to 9 eV, the mean ε₂, smoothed by 0.1 eV, has peaks of 5.3 at 3.2 eV, 4.8 at 4.0 eV and 4.7 at 5.1 eV.", "The mean index rises by 0.3373 from 656 to 486 nm, for an Abbe number of 3.9, which doesn't count, since the crystal absorbs at or near those wavelengths.", "Sunlight (AM1.5G) offers 12.5 mA/cm² above the band gap of 2.10 eV, of which a film 500 nm thick on a mirror, with no reflection at its front, absorbs 9.7 by direct transitions. With only the radiative loss of a perfect absorber with that gap, a film's efficiency would be 16.0%.", "Spin–orbit coupling, which is left out, narrows the band gap by 0.07 eV, but hardly changes the least direct one."]}, "run_times": {"this_property": ["HSE06 single point with band energies (12 atoms, 24 k-points, bands at 5 k-points): 27 s on 16 vCPUs (Intel Xeon).", "r²SCAN+rVV10 single point with independent-particle optics (12 atoms, 50 k-points, 111 bands, k·p interpolation between the k-points): 24 s on 16 vCPUs (Intel Xeon).", "r²SCAN+rVV10 single point with independent-particle optics (12 atoms, 50 k-points, 1 k-point for the optics, 24 empty bands): 11 s on 16 vCPUs (Intel Xeon).", "Together these used 17 vCPU-minutes."]}}